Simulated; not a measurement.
{"formula": "Cu2MgMn4(PO4)6", "space_group": "C2", "property": "relaxed structure and formation energy", "method": {"name": "r²SCAN+U (U = 3 eV on Cu and 1.7 eV on Mn)", "program": "dft", "known_error": "On oxides, oxysalts and halides of mono- and divalent Cu in our tests, each left out of the fit of its elements' energies, it missed measured formation enthalpies by 0.02 eV per atom on average. Its competing phases and elements may have used any of our builds. Put on one zero, their energies agreed within 0.13 meV per atom in nine of ten, but about one magnetic run in fifty ended in another state."}, "notes": ["The hull is built from a list of measured and predicted phases of these elements, in the same method. Most of those were relaxed by a learned potential and then loosely by DFT, which in a few left the potential's cell as it was.", "The energies of the metals with a U, and of O₂, F₂ and Cl₂, each have a shift that is fitted to measured formation enthalpies.", "A label such as Mn1 counts that element's sites, in the structure's order.", "In our tests on ten oxides and oxychlorides of divalent Cu, the gap in r²SCAN with a U missed measured ones by 0.4 eV on average, and was from 1.0 too narrow to 0.4 too wide.", "r²SCAN+U can choose the wrong magnetic order, or give one to a crystal that really has none.", "Where Cu is beyond divalent, the gap and the moments can be false: r²SCAN with a U gave both to LaCuO₃, whose films are paramagnetic metals (Wang et al., arXiv:2504.07369, 2025)."], "caution": "Some of these results are doubtful; see the notes after them.", "values": {"formation_energy_eV_per_atom": -2.169, "energy_above_hull_meV_per_atom": 110, "band_gap_eV": 1.19, "gap_is_direct": false, "least_direct_gap_eV": 1.2, "density_g_per_cm3": 3.42, "volume_Å3_per_atom": 12.35, "magnetic_order": "ferrimagnetic", "kind_of_order_is_decided_in_this_method": true, "net_moment_μB_per_formula_unit": 14.0, "dimensions_of_bonding": 3, "is_polar": true, "nearest_neighbours_Å": {"P–O": 1.5, "Mn–O": 1.86, "Cu–O": 1.91, "Mg–O": 1.99}, "neighbours": {"Cu": "5 O (4 at 1.91 to 2.05 and 1 at 2.45 Å)", "Mg": "6 O (2 at 1.99, 2 at 2.06 and 2 at 2.08 Å) [distorted MgO₆ trigonal prism]", "Mn1": "5 O at 1.86 to 2.08 Å [1 more O at 2.76 Å]", "Mn2": "5 O at 1.86 to 2.18 Å [1 more O at 2.81 Å]", "P1, P2, P3 and P4": "4 O at 1.50 to 1.59 Å", "O1 and O4": "1 P at 1.56 to 1.57 Å, 1 Mn at 1.94 Å and 1 Mg at 2.06 to 2.08 Å", "O2, O3, O10 and O11": "1 P at 1.50 to 1.55 Å and 1 Mn at 1.86 to 2.08 Å (P–O–Mn 132 to 155°)", "O5": "1 P at 1.51 Å and 1 Cu at 1.91 Å (P–O–Cu 145°)", "O6, O8 and O9": "1 P at 1.55 to 1.59 Å, 1 Cu at 2.00 to 2.05 Å and 1 Mn at 1.95 to 2.18 Å", "O7": "1 P at 1.51 Å and 1 Mg at 1.99 Å", "O12": "1 P at 1.53 Å, 1 Mn at 1.89 Å (P–O–Mn 127°) and 1 Cu at 2.45 Å"}, "shortest_distances_of_other_pairs_Å": {"Mg–Mn": 2.73, "Cu–Mn": 2.97}, "lowest_mixture_of_other_formulas": [{"formula": "MnPO4", "space_group": "P2_1/c", "share_of_atoms": 0.486, "formation_energy_eV_per_atom": -2.34, "structure_is_by_analogy": true}, {"formula": "CuMgP2O7", "space_group": "P-1", "share_of_atoms": 0.297, "formation_energy_eV_per_atom": -2.404, "structure_is_from": "the Materials Project"}, {"formula": "Cu3(PO4)2", "space_group": "P-1", "share_of_atoms": 0.088, "formation_energy_eV_per_atom": -1.772, "structure_is_from": "the Materials Project"}, {"formula": "CuMn2(PO4)2", "space_group": "P-1", "share_of_atoms": 0.088, "formation_energy_eV_per_atom": -2.229, "structure_is_from": "OQMD"}, {"formula": "MnO2", "space_group": "P4_2/mnm", "share_of_atoms": 0.041, "formation_energy_eV_per_atom": -1.836, "structure_is_from": "the Materials Project"}], "energy_above_that_mixture_meV_per_atom": 110}, "structure": {"cell": {"a": 14.173, "b": 8.47, "c": 9.805, "beta": 129.08}, "sites": [["Cu", "4c", 0.2462, 0, 0.2704], ["Mg", "2a", 0, 0.4732, 0], ["Mn", "4c", 0.1138, 0.0181, 0.4314], ["Mn", "4c", 0.1202, 0.5248, 0.8701], ["P", "2a", 0, 0.7906, 0], ["P", "2b", 0, 0.7242, 0.5], ["P", "4c", 0.1504, 0.3361, 0.2974], ["P", "4c", 0.1579, 0.1749, 0.7735], ["O", "4c", 0.0207, 0.3946, 0.218], ["O", "4c", 0.023, 0.1442, 0.67], ["O", "4c", 0.0433, 0.8226, 0.4192], ["O", "4c", 0.0553, 0.671, 0.9447], ["O", "4c", 0.0964, 0.8887, 0.1576], ["O", "4c", 0.1051, 0.6184, 0.6503], ["O", "4c", 0.1621, 0.3709, 0.1577], ["O", "4c", 0.1659, 0.1553, 0.3291], ["O", "4c", 0.1849, 0.3587, 0.8126], ["O", "4c", 0.2003, 0.1311, 0.6716], ["O", "4c", 0.2214, 0.0929, 0.9537], ["O", "4c", 0.2375, 0.4185, 0.4755]], "relaxed_in": "r²SCAN+U (U = 3 eV on Cu and 1.7 eV on Mn)", "before_relaxation": {"source": "a calculated one from the Materials Project", "space_group": "P1", "cell": {"a": 8.389, "b": 8.431, "c": 8.861, "alpha": 109.65, "beta": 98.71, "gamma": 118.9}, "sites": [["Cu", "1a", 0, 0, 0], ["Cu", "1a", 0.4916, 0.0439, 0.536], ["Mg", "1a", 0.7176, 0.4965, 0.2644], ["Mn", "1a", 0.149, 0.7224, 0.842], ["Mn", "1a", 0.3758, 0.3544, 0.6954], ["Mn", "1a", 0.6577, 0.8035, 0.4043], ["Mn", "1a", 0.8897, 0.2971, 0.1364], ["P", "1a", 0.0381, 0.8125, 0.2661], ["P", "1a", 0.2626, 0.5801, 0.4959], ["P", "1a", 0.4303, 0.2103, 0.9684], ["P", "1a", 0.5763, 0.8117, 0.0429], ["P", "1a", 0.7329, 0.5031, 0.5618], ["P", "1a", 0.9705, 0.2461, 0.7692], ["O", "1a", 0.0285, 0.4673, 0.8524], ["O", "1a", 0.0441, 0.8516, 0.1096], ["O", "1a", 0.1093, 0.2184, 0.6867], ["O", "1a", 0.117, 0.3857, 0.3151], ["O", "1a", 0.178, 0.6761, 0.6016], ["O", "1a", 0.2306, 0.9703, 0.4249], ["O", "1a", 0.2329, 0.0129, 0.9352], ["O", "1a", 0.365, 0.5125, 0.5906], ["O", "1a", 0.4141, 0.8208, 0.9493], ["O", "1a", 0.4214, 0.7551, 0.4615], ["O", "1a", 0.4271, 0.204, 0.7916], ["O", "1a", 0.4527, 0.3937, 0.1077], ["O", "1a", 0.5597, 0.8441, 0.223], ["O", "1a", 0.5629, 0.336, 0.5887], ["O", "1a", 0.5676, 0.6232, 0.936], ["O", "1a", 0.6177, 0.2203, 0.0469], ["O", "1a", 0.6674, 0.6159, 0.487], ["O", "1a", 0.7612, 0.0974, 0.6183], ["O", "1a", 0.7788, 0.39, 0.4208], ["O", "1a", 0.7873, 0.0054, 0.0802], ["O", "1a", 0.8633, 0.8036, 0.3189], ["O", "1a", 0.8986, 0.6691, 0.7416], ["O", "1a", 0.9668, 0.1849, 0.9184], ["O", "1a", 0.9716, 0.5843, 0.2097]]}}, "notes_on_the_results": {"notes": ["DFT reaches this structure both by itself and after a learned potential has taken the relaxation's first steps. No distortion of lower symmetry was looked for, except any that an order of spins or orbitals brings, so the crystal may be unstable against one.", "The crystal's relaxation began in space group P1 with 37 atoms in the primitive cell, and ended within 0.03 Å of the higher symmetry of space group C2.", "Through its 5 O, Cu shares edges with 2 Mn, and corners with 5 P. Through its 6 O, Mg shares edges with 2 Mn and 3 P. Through its 5 O, Mn1 shares an edge with 1 Cu, and corners with 5 P. Through its 5 O, Mn2 shares edges with 1 Cu and 1 Mg, and corners with 5 P. Through its 4 O, each P shares an edge with 0 to 1 Mg, and corners with 1 to 2 Cu and 2 to 4 Mn.", "The formation energy is relative to Cu's fitted energy, hcp Mg, Mn's fitted energy, black P (measured enthalpies usually start from red P or else from white P, which lies higher) and O₂'s fitted energy.", "No other structure of this formula was found to lie lower.", "Occupations of the d shells' natural orbitals, out of 1 for each spin, with U = 3 eV on Cu and 1.7 eV on Mn: Cu, majority 1.00 × 2, 0.99 × 3 and minority 1.00 × 3, 0.99, 0.28; Mn1, majority 0.99 × 3, 0.98, 0.40 and minority 0.23, 0.12, 0.09, 0.07, 0.06; Mn2, majority 0.99 × 3, 0.98, 0.44 and minority 0.22, 0.11, 0.09, 0.08, 0.06.", "The electrons with a U may settle in several states, and this is the lowest that a search found in this cell.", "The band gap is indirect, from a point near k = (0.47, 0, −0.53) to a point near k = (0.88, 0, −0.73). At their nearest, the two edges' k-points lie 0.18 Å⁻¹ apart. Both edges of the gap belong to the majority spin. The least direct gap within one spin lies at a point near k = (0.8, 0, −0.67). Here k is in the reciprocal axes of the conventional cell."]}, "run_times": {"relaxation_and_ground_state": ["The learned potential PET-OMat, first guess at the structure, which DFT may not use (37 atoms): 15 s on 4 vCPUs (AMD EPYC).", "r²SCAN+U single point, 38 runs (spin-polarised): from 22 s (37 atoms, 3×3×3 k-mesh, light settings) to 81 s (37 atoms, 3×3×3 k-mesh) on 16 vCPUs, summing to 30 min.", "r²SCAN+U search for the lowest filling of the orbitals, 2 runs (37 atoms, 8 k-points, spin-polarised, light settings): 61 s to 2.0 min each on 16 vCPUs (Intel Xeon).", "r²SCAN+U search for the lowest filling of the orbitals (37 atoms, 8 k-points, spin-polarised, light settings): 1.7 min on 4 vCPUs (Intel Xeon).", "r²SCAN+U relaxation, 6 runs (37 atoms, spin-polarised): from 78 s (3×3×3 k-mesh, 8 steps) to 5.0 min (120 k-points, 2 steps) on 16 vCPUs (Intel Xeon), summing to 15 min.", "r²SCAN+U single point with band energies, 2 runs (37 atoms, 120 k-points, spin-polarised): 3.7 min (bands at 31 k-points) and 6.0 min (bands at 121 k-points) on 16 vCPUs (Intel Xeon).", "Together these used 15 vCPU-hours."]}}